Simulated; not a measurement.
{"formula": "KSr3IrO6", "space_group": "R-3c", "property": "a calculation that gave no result", "of": {"calculation": "magnetocrystalline anisotropy", "settings": {"functional": "r2SCAN", "self-consistent": false}}, "method": {"name": "magnetocrystalline anisotropy, for the crystal as relaxed in r²SCAN", "program": "dft"}, "notes": ["The remaining notes are on the crystal's structure and ground state.", "The ground state's two gaps alone don't show whether spin–orbit coupling has inverted the bands.", "The magnetic orders were compared without spin–orbit coupling, which is strong on Ir, and can change which is lowest.", "r²SCAN can choose the wrong magnetic order, or give one to a crystal that really has none."], "caution": "The crystal's structure or ground state is in some doubt; see the notes after the results.", "structure": {"cell": {"a": 9.627, "c": 12.212}, "sites": [["K", "6a", 0, 0, 0.25], ["Sr", "18e", 0.3598, 0, 0.25], ["Ir", "6b", 0, 0, 0], ["O", "36f", 0.0277, 0.1857, 0.4096]], "relaxed_in": "r²SCAN", "starting_structure": "a calculated one from the Open Quantum Materials Database"}, "ground_state": {"method": "r²SCAN", "program": "dft", "energy_above_hull_meV_per_atom": 0, "magnetic_order": "antiferromagnetic"}, "notes_on_the_results": {"notes": ["The anisotropy is not settled, since the spins' response to spin–orbit coupling could not be solved in second variation. Self-consistent runs, which don't need that response, weren't made.", "The remaining notes are on the crystal's structure and ground state.", "Without a U, the gap in r²SCAN of a compound with moments on an open d shell can be several times too narrow.", "By the formula's charges, its Ir has four 5d electrons, and in an octahedron spin–orbit coupling usually leaves such an ion with no moment (J = 0). So the real crystal may well have no moments on Ir, and no order of them. In our tests K₂OsBr₆ and Ba₂YIrO₆ kept their moments even with the coupling, though both are really non-magnetic (Warzanowski et al., doi:10.1103/PhysRevB.108.125120, 2023; and Hammerath et al., arXiv:1707.06027, 2017)."]}, "run_times": {"this_calculation": ["r²SCAN single point with force-theorem magnetic anisotropy, stopped by an error (22 atoms, 54 k-points, spin-polarised): 36 s on 16 vCPUs (Intel Xeon).", "r²SCAN single point (22 atoms, 54 k-points, spin-polarised): 15 s on 16 vCPUs (Intel Xeon).", "pymatgen, Ewald sums of magnetic dipoles: 1 s on 4 vCPUs (Intel Xeon).", "Together these used 14 vCPU-minutes."]}}